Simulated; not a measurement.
{"formula": "CdZnO2", "space_group": "Pc", "property": "relaxed structure and formation energy", "method": {"name": "r²SCAN", "program": "dft", "known_error": "On oxides and halides in our tests, it missed measured formation enthalpies by 0.07 eV per atom and volumes by 1% on average. Its competing phases and elements may have used any of our builds. Put on one zero, their energies agreed within 0.13 meV per atom in nine of ten, but about one magnetic run in fifty ended in another state."}, "notes": ["A learned potential took the relaxation's first steps, and DFT finished it. No distortion of lower symmetry was looked for, except any that an order of spins or orbitals brings, so the crystal may be unstable against one.", "The hull is built from a list of measured and predicted phases of these elements, in the same method. Most of those were relaxed by a learned potential and then loosely by DFT, which in a few left the potential's cell as it was.", "A label such as O1 counts that element's sites, in the structure's order.", "The formation energy is relative to hcp Cd, hcp Zn and O₂ molecules.", "The gap of an oxide of Zn, Cd, In or tetravalent Sn in r²SCAN is often half the real one."], "caution": "Some of these results are doubtful; see the notes after them.", "structure": {"cell": {"a": 5.334, "b": 3.115, "c": 6.065, "beta": 90.96}, "sites": [["Cd", "2a", 0, 0.0011, 0], ["Zn", "2a", 0.4895, 0.3373, 0.2784], ["O", "2a", 0.1266, 0.4772, 0.2512], ["O", "2a", 0.5916, 0.1712, 0.9714]], "relaxed_in": "r²SCAN", "before_relaxation": {"source": "a calculated one from the Alexandria database", "space_group": "Pc", "cell": {"a": 5.467, "b": 3.168, "c": 6.148, "beta": 91.28}, "sites": [["Cd", "2a", 0, 0.0045, 0], ["Zn", "2a", 0.4907, 0.3306, 0.2808], ["O", "2a", 0.1304, 0.4688, 0.2533], ["O", "2a", 0.5958, 0.1764, 0.9724]]}}, "values": {"formation_energy_eV_per_atom": -1.345, "energy_above_hull_meV_per_atom": 102, "cohesive_energy_eV_per_atom": 3.4, "band_gap_eV": 0.47, "gap_is_direct": false, "least_direct_gap_eV": 0.53, "density_g_per_cm3": 6.92, "volume_Å3_per_atom": 12.59, "magnetic_order": "none", "dimensions_of_bonding": 3, "is_polar": true, "nearest_neighbours_Å": {"Zn–O": 1.99, "Cd–O": 2.22}, "neighbours": {"Cd": "5 O at 2.22 to 2.33 Å and 4 Cd (2 at 3.03 and 2 at 3.11 Å) [CdO₅ square pyramid]", "Zn": "4 O at 1.99 to 2.04 Å [ZnO₄, with angles of 98 to 131°]", "O1": "1 Zn at 1.99 Å and 4 Cd at 2.22 to 2.33 Å", "O2": "3 Zn (1 at 2.00, 1 at 2.02 and 1 at 2.04 Å) and 1 Cd at 2.25 Å"}, "shortest_distances_of_other_pairs_Å": {"Zn–Zn": 3.11, "Cd–Zn": 3.14}, "lowest_mixture_of_other_formulas": [{"formula": "CdO", "space_group": "Fm-3m", "share_of_atoms": 0.5, "formation_energy_eV_per_atom": -1.257, "structure_is_from": "the Materials Project"}, {"formula": "ZnO", "space_group": "P6_3mc", "share_of_atoms": 0.5, "formation_energy_eV_per_atom": -1.636, "structure_is_from": "the Materials Project"}], "energy_above_that_mixture_meV_per_atom": 102}, "notes_on_the_results": {"notes": ["With a gap as narrow as this crystal's, r²SCAN can put the wrong valley lowest, as it does in Ge.", "Through its 5 O, Cd shares edges with 4 Cd, and corners with 4 Cd (Cd–O–Cd 145°) and 7 Zn. Through its 4 O, Zn shares corners with 7 Cd and 6 Zn (Zn–O–Zn 101 to 131°).", "Another structure of this formula, one from Alexandria in space group Pna2_1, lies 61 meV per atom below the crystal. That structure has a formation energy of −1.405 eV per atom and 13.8 Å³ per atom, and is listed with 16 atoms in its primitive cell. On its own mesh of k-points, that structure's gap is 0.5 eV in r²SCAN (a full calculation, which looks between those k-points, may find it up to 1 eV narrower, or closed).", "No moments survive from a start with parallel spins.", "The band gap is indirect, from the zone-boundary point k = (0.5, 0.5, 0) to Γ. The least direct gap lies at Γ. Here k is in the reciprocal axes of the conventional cell."]}, "run_times": {"relaxation_and_ground_state": ["The learned potential PET-MAD, first guess at the structure, which DFT may not use (8 atoms): 19 s on 4 vCPUs (Intel Xeon).", "r²SCAN single point, 3 runs (8 atoms): from 16 s (360 k-points) to 26 s (384 k-points) on 4 vCPUs (Intel Xeon), summing to 59 s.", "r²SCAN relaxation (8 atoms, 192 k-points, 5 steps): 6 s on 16 vCPUs (AMD EPYC).", "r²SCAN single point with band energies (8 atoms, 216 k-points, bands at 336 k-points): 9 s on 16 vCPUs (AMD EPYC).", "r²SCAN single point with band energies (8 atoms, 216 k-points, bands at 37 k-points): 18 s on 4 vCPUs (Intel Xeon).", "Together these used 10 vCPU-minutes."]}}